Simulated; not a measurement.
{"formula": "Nb3B3C", "space_group": "Cmcm", "property": "dilute substitutional solute", "of": {"solute": "Au"}, "method": {"name": "r²SCAN supercell, relaxed in a fixed cell and corrected for its strain", "program": "dft", "known_error": "In pure non-magnetic metals, plain r²SCAN missed 22 measured heats of solution by 0.13 eV on average and up to 0.5, 32 changes of volume by 0.6 Å³ and up to 3.8, with transition metals' the worst, and 18 bindings with a vacancy by 0.07 eV and up to 0.2, and all three heats at saturation were 0.3 to 0.7 eV too high; no compound was checked."}, "notes": ["One atom of Au took the place of one of Nb or B or C in a supercell of 126 atoms that repeats every 9.4 Å, and the atoms were relaxed in the fixed cell. Each of seven unlike sites was calculated.", "An element's sites are numbered in the order in which the structure lists them."], "structure": {"cell": {"a": 3.265, "b": 28.697, "c": 3.131}, "sites": [["Nb", "4c", 0, 0.0468, 0.25], ["Nb", "4c", 0, 0.7126, 0.25], ["Nb", "4c", 0, 0.862, 0.25], ["B", "4c", 0, 0.421, 0.25], ["B", "4c", 0, 0.4845, 0.25], ["B", "4c", 0, 0.6124, 0.25], ["C", "4c", 0, 0.7877, 0.25]], "relaxed_in": "r²SCAN", "starting_structure": "a measured one from the Crystallography Open Database"}, "values": {"replaces": "Nb", "site": ["Nb", "4c", 0, 0.862, 0.25], "heat_of_solution_from_its_element_eV": 3.08, "chemical_potential_of_the_replaced_atom_for_that_heat_from_its_element_eV": -1.38, "heat_of_solution_at_saturation_eV": 3.08, "change_of_volume_Å3_per_solute_atom": 1.9}, "ground_state": {"method": "r²SCAN", "program": "dft", "energy_above_hull_meV_per_atom": 2, "magnetic_order": "none"}, "notes_on_the_results": {"notes": ["Its heat of solution on Nb3 is 3.08 eV, counted from fcc Au (space group Fm-3m). That is for the growth of the host that favours the solute most, with a chemical potential, counted from the element at 0 K, of −1.38 eV for Nb, in equilibrium with elemental C, solid Nb₂B₃ from the Materials Project and solid Nb₇B₆C₃ from the Materials Project. The heat would be 4.06 eV on B3, 4.40 eV on Nb2, 4.84 eV on B2, 4.88 eV on B1, 5.20 eV on Nb1 and 5.49 eV on C, in the growth that favours each. So those differences needn't be site preferences. The Au prefers the site of Nb3 to that of B3 by 1.09 eV where the host is grown poorest in Nb, and the site of Nb3 to that of B3 by 0.80 eV where it is poorest in B or C. None of the compounds of Au that were calculated would form first in that growth, so the heat at saturation is the same. The higher the heat at saturation, the less dissolves.", "With the Au on Nb3, relaxing moves the nearest atoms: 1 C by 0.08 Å outwards; 6 B by 0.06 Å outwards on average. The Au ends 0.06 Å off the site, and as nearest neighbours has 1 C at 2.16 Å and 6 B at 2.43 to 2.47 Å. By the cell's stress and the host's bulk modulus, each atom of Au would swell the crystal by 1.9 Å³, or 18% of a mean atom's volume. This state has no moments, and no run started with one on the solute.", "On B3 the Au would change the volume by +16.3 Å³, and has 2 B at 2.12 Å. On Nb2 it would change the volume by +4.1 Å³, and has 5 C at 2.39 to 2.65 Å, 1 B at 2.55 Å and 4 Nb at 2.84 Å. On B2 it would change the volume by +18.1 Å³, and has 3 B at 2.04 to 2.07 Å. On B1 it would change the volume by +17.8 Å³, and has 3 B at 2.04 to 2.12 Å. On C it would change the volume by +17.0 Å³, and has 6 Nb at 2.47 to 2.52 Å.", "No site between the atoms was calculated. Each cell was relaxed again after the Au had been pushed 0.3 Å off its place, so that no symmetry could hold it. That gained no more than 0.02 eV. A lower form may still have been missed. Zero-point motion and the entropy of vibrations are left out."]}, "run_times": {"this_property": ["Choice of a supercell, 2 runs: 1 to 2 s each on 16 vCPUs (Intel Xeon).", "r²SCAN single point, 17 runs: from 36 s (14 atoms, 1,080 k-points) to 3.5 min (126 atoms, 120 k-points) on 16 vCPUs (AMD EPYC), summing to 37 min.", "r²SCAN relaxation in a fixed cell, 21 runs (126 atoms, 15 k-points): from 65 s (5 steps) to 2.9 min (8 steps) on 16 vCPUs (AMD EPYC), summing to 35 min.", "Together these used 19 vCPU-hours.", "Its runs, timed or not, include those on the perfect crystal, but not any shared ones behind its elements' energies and its competing phases."]}}